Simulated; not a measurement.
{"formula": "CoNi3Si2", "space_group": "Ibam", "property": "Bader charges", "method": {"name": "r²SCAN, with Bader's analysis of the density", "program": "our DFT code", "known_error": "In our tests on over 100 crystals, our DFT code's and VASP's mean charges of an element differed by 0.01 e in the median, and by about 0.3 e at most, in perchlorates, where our DFT code's match a calculation with all the electrons."}, "notes": ["Sites are numbered by element in the order of the structure's list, and are given only where an element's atoms differ by 0.05 e or more.", "A Bader charge is not an oxidation state: in a salt it's usually smaller, and in an alloy it also counts how the atoms share the space.", "Our own script averages the atoms' charges, and gives any maximum of the density on a bond between two like atoms of a non-metal or metalloid to those atoms.", "Electrons between the atoms, as in an electride, count as an atom's unless the density has a maximum there.", "The remaining notes are on the crystal's structure and ground state.", "r²SCAN puts the magnetic metals Cr, Fe and Co too low in energy beside many of their compounds, so one that has been made can seem unstable, most of all where that element is among its competing phases."], "structure": {"cell": {"a": 4.819, "b": 11.595, "c": 4.828}, "sites": [["Co", "4a", 0, 0, 0.25], ["Ni", "4b", 0.5, 0, 0.25], ["Ni", "8j", 0.2376, 0.3196, 0], ["Si", "8j", 0.2387, 0.1279, 0]], "relaxed_in": "r²SCAN", "starting_structure": "a calculated one from the Alexandria database"}, "values": {"mean_charges_e": {"Co": -0.48, "Ni": -0.18, "Si": 0.52}, "charges_of_unlike_sites_e": {"Ni1": -0.35, "Ni2": -0.1}, "mean_basin_volumes_Å3": {"Co": 10.9, "Ni": 11.6, "Si": 10.9}}, "ground_state": {"method": "r²SCAN", "program": "our DFT code", "energy_above_hull_meV_per_atom": 105, "magnetic_order": "none"}, "run_times": {"this_property": ["Our DFT code, r²SCAN single point with Bader charges (12 atoms, 600 k-points): 99 s on 4 vCPUs (Intel Xeon)."]}}